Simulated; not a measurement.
{"material": "amorphous Si₆₆Al₁₇B₁₇ oxynitride with 54% N", "family": "silicate glasses and oxynitrides", "design": {"base": "Si", "second": "Al", "second_percent": 17, "third": "B", "third_percent": 17, "fourth": null, "fourth_percent": 0, "nitrogen": 54}, "nominal_atomic_percent": {"Al": 6.96, "B": 6.96, "N": 31.88, "O": 27.15, "Si": 27.04}, "method": "One cell of this glass, which learned potentials quenched from the melt and DFT then relaxed. One cell's values scatter about the glass's. Springs kept the hot anions from pairing. So fast a quench leaves more disorder than a real glass has, and the composition may really crystallise or unmix. VASP then calculated the cells in r²SCAN+rVV10 at one k-point, without spin. A cell counts as relaxed if no force is over 0.15 eV/Å. A learned potential proposes how the ions follow a strain or a field, and directions in which it slides are pinned. That can leave one cell's modulus a fifth too high. The moduli are Voigt's averages, an upper bound. Neighbours are counted within 1.32 times the cation's usual distance to its three nearest anions, and their means are over the cations. The mean bond length averages each kind of bond's median. The formation energy is from the elements' crystals and molecules, whose runs had their own cutoff and k-meshes, with no correction. The electrons' responses are plain r²SCAN's. The spectrum is of independent electrons on a finer mesh, with the empty bands raised by HSE06's shift. Tauc's line is fitted where α is 30,000 to 200,000 per cm, and no gap is given where it ends well below the cells' lowest transitions. The index is at 633 nm, from ε∞ in a finite field, with that spectrum's dispersion.", "check_against_measurements": {"summary": "Against measurements on dense films and bulk glasses of oxides and oxynitrides, this method's mean error, and its root-mean-square error in a change, were: density 1% low and 5% (45 cases); Young's modulus 18% low and 21% (29 cases); index 1% high and 3% (34 cases); dielectric constant κ 3% low and 37% (76 cases); Tauc gap 13% low and 23% (31 cases, and 1 with no value). Over amorphous materials of all sorts, they were 1% high and 2% for 50 bond lengths, and 1% high and 13% for 53 coordination numbers. No formation energy or thermal conductivity was compared.", "properties": {"density": {"bar": "met", "least_change_taken_as_resolved": "12%"}, "Young's modulus": {"bar": "missed, with an error in a change of 21% (23% among films), against a bar of 11% and 64% for predicting no change", "least_change_taken_as_resolved": "26%"}, "refractive index": {"bar": "missed, with an error in a change of 4.1% among films, against a bar of 3.5% and 19% for predicting no change", "least_change_taken_as_resolved": "7%"}, "dielectric constant κ": {"bar": "missed, with an error in a change of 37% (45% among films), against a bar of 15% and 90% for predicting no change", "least_change_taken_as_resolved": "45%"}, "Tauc gap": {"bar": "missed, with an error in a change of 23%, against a bar of 9% and 39% for predicting no change", "least_change_taken_as_resolved": "26%"}, "mean bond length": {"bar": "missed, with an error in a change of 2.7% among films, against a bar of 2% and 22% for predicting no change", "least_change_taken_as_resolved": "4%"}, "mean coordination number": {"bar": "missed, with an error in a change of 13% (15% among films), against a bar of 10% and 69% for predicting no change", "least_change_taken_as_resolved": "17%"}}}, "caution": "Some of these results are doubtful; see the notes after them.", "atoms_in_the_cell": {"Al": 7, "B": 7, "N": 32, "O": 27, "Si": 27}, "density_g_per_cm3": 2.663, "youngs_modulus_gpa": 149.681, "mean_coordination": 3.805, "mean_bond_length_angstrom": 1.681, "formation_energy_ev_per_atom": -1.835, "static_dielectric_constant": 6.444, "refractive_index": 1.777, "tauc_gap_ev": 5.458, "bulk_modulus_gpa": 101.464, "shear_modulus_gpa": 59.675, "electronic_dielectric_constant": 3.093, "hse06_gap_between_levels_at_gamma_ev": 4.723, "failures": [], "structure_from_the_learned_potential": {"cubic_cell_side_angstrom": 10.6, "positions_angstrom": {"Al": [[4.029, 9.72, 6.145], [0.858, 0.447, 9.399], [2.434, 5.876, 0.591], [7.357, 7.178, 4.585], [7.536, 2.727, 6.835], [4.21, 0.717, 0.264], [1.618, 3.311, 6.263]], "B": [[10.379, 8.488, 2.356], [2.456, 5.737, 5.46], [10.447, 5.163, 8.112], [2.197, 8.864, 8.298], [1.669, 9.306, 6.227], [5.496, 0.683, 6.818], [2.817, 10.265, 4.142]], "N": [[10.014, 9.389, 3.434], [0.531, 2.084, 5.17], [4.223, 1.994, 9.565], [3.878, 6.933, 10.407], [0.677, 8.933, 1.325], [9.52, 8.059, 9.826], [3.737, 7.702, 2.488], [7.998, 5.685, 3.847], [1.884, 4.56, 4.924], [1.42, 9.181, 9.311], [9.894, 6.357, 7.498], [8.215, 8.556, 5.397], [5.874, 4.546, 5.527], [0.756, 4.167, 7.833], [5.415, 4.611, 9.803], [1.475, 0.927, 0.489], [1.62, 2.851, 2.589], [2.379, 5.5, 2.384], [0.234, 3.266, 0.007], [3.75, 6.284, 5.007], [2.86, 4.424, 9.912], [6.015, 1.889, 6.302], [1.754, 1.835, 8.476], [2.743, 8.746, 7.09], [1.991, 0.187, 3.125], [5.735, 8.851, 1.572], [4.229, 0.462, 7.371], [3.37, 9.742, 0.713], [10.192, 1.433, 2.447], [0.349, 8.825, 6.24], [4.133, 9.752, 4.269], [3.469, 3.032, 6.751]], "O": [[7.835, 10.471, 2.255], [9.745, 0.095, 9.221], [4.98, 5.191, 2.817], [2.207, 10.334, 5.461], [4.473, 3.077, 1.388], [5.937, 7.81, 3.992], [8.344, 3.314, 5.225], [7.887, 8.852, 8.043], [6.34, 7.156, 6.348], [10.475, 4.77, 3.267], [8.77, 0.79, 4.556], [8.989, 5.093, 1.312], [8.993, 1.774, 6.986], [7.483, 9.872, 10.332], [9.784, 5.257, 9.42], [7.314, 4.075, 7.823], [10.279, 7.04, 4.823], [9.772, 7.257, 2.285], [1.076, 6.638, 10.458], [1.768, 6.396, 6.47], [7.963, 3.627, 10.217], [5.778, 0.834, 0.936], [7.484, 6.208, 9.229], [4.432, 5.98, 7.661], [5.974, 9.859, 6.487], [4.363, 2.831, 4.108], [6.682, 3.349, 3.145]], "Si": [[7.245, 4.268, 4.384], [3.444, 1.826, 8.017], [9.153, 0.251, 3.064], [0.549, 8.137, 10.405], [9.468, 1.942, 5.462], [5.073, 5.997, 6.129], [5.085, 3.569, 2.827], [0.315, 7.047, 6.331], [8.692, 9.506, 9.357], [8.993, 6.727, 8.949], [7.019, 4.6, 9.282], [3.726, 6.174, 3.207], [1.895, 10.193, 1.468], [4.312, 3.442, 10.386], [0.982, 1.591, 3.574], [9.809, 8.66, 4.929], [0.667, 2.178, 1.289], [4.212, 5.719, 9.262], [9.404, 4.194, 0.074], [1.408, 3.388, 9.214], [9.336, 5.758, 2.764], [4.952, 8.711, 3.16], [6.718, 10.163, 1.127], [4.837, 3.053, 5.7], [1.462, 4.409, 3.284], [4.214, 8.237, 0.906], [7.123, 8.699, 6.636]]}}, "structure_relaxed_by_dft": {"cubic_cell_side_angstrom": 10.587, "positions_angstrom": {"Al": [[4.038, 9.7, 6.144], [0.856, 0.454, 9.386], [2.418, 5.875, 0.58], [7.367, 7.161, 4.594], [7.527, 2.733, 6.83], [4.197, 0.727, 0.271], [1.597, 3.313, 6.256]], "B": [[10.378, 8.475, 2.358], [2.454, 5.735, 5.457], [10.415, 5.158, 8.097], [2.221, 8.838, 8.308], [1.687, 9.29, 6.242], [5.481, 0.692, 6.819], [2.853, 10.248, 4.129]], "N": [[10.017, 9.38, 3.434], [0.529, 2.07, 5.17], [4.213, 1.99, 9.548], [3.865, 6.931, 10.384], [0.685, 8.924, 1.325], [9.491, 8.059, 9.833], [3.748, 7.7, 2.489], [7.991, 5.67, 3.841], [1.871, 4.566, 4.919], [1.411, 9.179, 9.291], [9.871, 6.359, 7.496], [8.212, 8.554, 5.392], [5.866, 4.539, 5.519], [0.733, 4.158, 7.821], [5.4, 4.604, 9.79], [1.49, 0.935, 0.486], [1.625, 2.851, 2.593], [2.362, 5.514, 2.376], [0.225, 3.265, 0.01], [3.745, 6.28, 5.0], [2.852, 4.424, 9.885], [6.004, 1.897, 6.305], [1.74, 1.829, 8.459], [2.76, 8.719, 7.098], [2.017, 0.185, 3.122], [5.74, 8.841, 1.562], [4.218, 0.465, 7.37], [3.374, 9.728, 0.69], [10.192, 1.427, 2.445], [0.361, 8.819, 6.251], [4.176, 9.752, 4.262], [3.447, 3.034, 6.739]], "O": [[7.854, 10.447, 2.215], [9.726, 0.106, 9.229], [4.961, 5.171, 2.811], [2.248, 10.3, 5.463], [4.456, 3.066, 1.383], [5.949, 7.775, 3.98], [8.336, 3.303, 5.22], [7.885, 8.829, 8.033], [6.344, 7.141, 6.345], [10.454, 4.743, 3.24], [8.747, 0.784, 4.543], [8.947, 5.088, 1.307], [8.967, 1.756, 6.984], [7.428, 9.896, 10.274], [9.75, 5.253, 9.42], [7.314, 4.095, 7.803], [10.278, 7.031, 4.818], [9.768, 7.243, 2.284], [1.066, 6.632, 10.423], [1.765, 6.389, 6.474], [7.936, 3.603, 10.199], [5.761, 0.846, 0.966], [7.454, 6.212, 9.232], [4.42, 5.967, 7.647], [5.958, 9.834, 6.49], [4.351, 2.812, 4.108], [6.673, 3.326, 3.139]], "Si": [[7.234, 4.258, 4.373], [3.428, 1.832, 8.004], [9.151, 0.246, 3.055], [0.541, 8.136, 10.388], [9.449, 1.929, 5.457], [5.067, 5.991, 6.116], [5.073, 3.548, 2.823], [0.315, 7.044, 6.334], [8.671, 9.502, 9.35], [8.966, 6.728, 8.947], [7.002, 4.598, 9.27], [3.717, 6.17, 3.201], [1.908, 10.179, 1.462], [4.3, 3.434, 10.372], [0.994, 1.583, 3.577], [9.808, 8.658, 4.932], [0.678, 2.18, 1.291], [4.199, 5.712, 9.249], [9.373, 4.182, 0.077], [1.393, 3.387, 9.199], [9.32, 5.749, 2.756], [4.978, 8.697, 3.157], [6.709, 10.158, 1.114], [4.823, 3.051, 5.698], [1.459, 4.409, 3.281], [4.213, 8.228, 0.904], [7.12, 8.687, 6.624]]}}, "notes_on_the_results": {"known_limit": "Over the 6 cells of amorphous Si₆₆Al₁₇B₁₇ oxynitride with 54% N, 4 of the 42 B atoms have only two neighbours. The learned potential's fast quench often leaves such atoms, so boron's coordination here, and the properties that depend on it, needn't be a real glass's."}, "run_times": ["melt and quench on the learned potential PET-MAD-S 1.6 (with VASP's single points, to correct its pressure), 6 runs (100 to 103 atoms): 5,134 to 7,216 s each on 4 vCPUs (AMD EPYC, Intel Xeon).", "r²SCAN+rVV10 relaxation in VASP, 6 runs (100 to 103 atoms): 331 to 563 s each on 16 vCPUs (AMD EPYC).", "r²SCAN response to a field in VASP, 4 runs (100 atoms): 683 to 970 s each on 16 vCPUs (AMD EPYC).", "r²SCAN+rVV10 force constants in VASP, 4 runs (100 atoms): 319 to 556 s each on 16 vCPUs (AMD EPYC, Intel Xeon).", "r²SCAN+rVV10 elastic constants in VASP, 6 runs (100 to 103 atoms): 364 to 591 s each on 16 vCPUs (AMD EPYC, Intel Xeon).", "HSE06 levels in VASP, 4 runs (100 atoms): 80 to 156 s each on 16 vCPUs (AMD EPYC, Intel Xeon).", "r²SCAN optical spectrum in VASP, 4 runs (100 atoms): 317 to 513 s each on 16 vCPUs (AMD EPYC, Intel Xeon)."]}